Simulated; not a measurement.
{"formula": "ZnMn2F6", "space_group": "P4_2/mnm", "property": "magnetic ordering temperature, exchange couplings and magnons", "method": {"name": "r²SCAN+U (U = 1.7 eV on Mn) fit to collinear orders' energies, with a classical Monte Carlo", "program": "The DFT code and UppASD 6.0.2", "known_error": "On oxides and fluorides with a U it was mostly too low, and came within a quarter of the measured ordering temperature for 7 of 9 in our first test but only 1 of 11 in a second, where it gave 0.1 to 2 times the measured one, and it was far too high for a ferromagnetic iodide."}, "notes": ["The couplings are from the energies of collinear orders, with the relaxed crystal held. 18 runs were made, in cells of up to 36 atoms. The k-meshes have 24 to 75 points.", "The magnons are from linear spin-wave theory without anisotropy.", "The Curie–Weiss temperature is much rougher than an ordering temperature, and can have the wrong sign where couplings compete.", "A coupling's neighbours are the number of such pairs that an atom of its first site has, on average.", "With the same couplings, quantum spins S would have mean-field and Curie–Weiss temperatures (S + 1)/S times as large as these classical ones.", "With a U the couplings and magnons may still be too strong. Classical spins order too low, which can hide that in the temperature.", "The remaining notes are on the crystal's structure and ground state.", "In our tests on five chlorides and bromides, the gap in r²SCAN with a U was up to 1.5 eV too narrow. We have tested no fluoride, whose gap may be several eV too narrow.", "r²SCAN+U can choose the wrong magnetic order, or give one to a crystal that really has none."], "caution": "Some of these results are doubtful; see the notes after them.", "structure": {"cell": {"a": 4.827, "c": 9.751}, "sites": [["Zn", "2a", 0, 0, 0], ["Mn", "4e", 0, 0, 0.3337], ["F", "4f", 0.2968, 0.2968, 0], ["F", "8j", 0.3077, 0.3077, 0.3392]], "relaxed_in": "r²SCAN+U (U = 1.7 eV on Mn)", "starting_structure": "a calculated one from the Alexandria database"}, "values": {"neel_temperature_K": 13, "mean_field_temperature_K": 30, "curie_weiss_temperature_K": -30, "model_keeps_the_order": true, "magnon_bandwidth_meV": 3.1, "fastest_magnon_speed_km_per_s": 1.2, "slowest_magnon_speed_km_per_s": 0.06, "mean_spins_with_what_they_induce_μB": {"Mn": 5.0}, "chief_couplings": [{"pair": "Mn–Mn", "distance_Å": 3.24, "neighbours": 1, "spins": "opposed", "J_meV": 0.74}, {"pair": "Mn–Mn", "distance_Å": 3.78, "neighbours": 4, "spins": "opposed", "J_meV": -1.99}, {"pair": "Mn–Mn", "distance_Å": 4.83, "neighbours": 4, "spins": "parallel", "J_meV": -0.01}, {"pair": "Mn–Mn", "distance_Å": 5.82, "neighbours": 4, "spins": "opposed", "J_meV": -0.1}, {"pair": "Mn–Mn", "distance_Å": 5.95, "neighbours": 8, "spins": "parallel", "J_meV": 0.03}, {"pair": "Mn–Mn", "distance_Å": 6.51, "neighbours": 1, "spins": "opposed", "J_meV": -0.07}, {"pair": "Mn–Mn", "distance_Å": 6.83, "neighbours": 2, "spins": "parallel", "J_meV": -0.11}]}, "ground_state": {"method": "r²SCAN+U", "program": "dft", "energy_above_hull_meV_per_atom": 3, "magnetic_order": "antiferromagnetic"}, "notes_on_the_results": {"notes": ["They are fitted to E = −Σ J e·e over pairs of unit vectors, so a positive J favours parallel spins. There are 8 couplings, out to 6.8 Å, which take in those of longer bonds. The fit misses the energies by 0.00 meV per spin, where those energies span 8.2 meV per spin.", "All of one atom's couplings add up to: Mn +7.72 meV. In such a sum each counts as positive where it favours this order. In the model, parallel spins lie 7.7 meV per spin above this order, with the structure held.", "In the model this order is stable against every small turn, so no spiral, canting or other order lies lower.", "In one direction its order has next to no stiffness, since its layers or chains are hardly coupled or since couplings cancel, and a lone layer or chain of such spins never quite orders. So the Monte Carlo's figure is only an estimate: the temperature at which the order spreads across the finite sample that was simulated, or across one of its layers. Whether and where the real crystal orders would depend on its anisotropy and on quantum fluctuations, which are left out."]}, "run_times": {"this_property": ["r²SCAN+U single point, 7 runs (spin-polarised): from 13 s (18 atoms, 75 k-points) to 35 s (36 atoms, 32 k-points) on 4 vCPUs (AMD EPYC), summing to 2.7 min.", "r²SCAN+U single point, 11 runs (36 atoms, spin-polarised): from 9 s (36 k-points) to 16 s (24 k-points) on 16 vCPUs (AMD EPYC), summing to 2.4 min.", "UppASD, classical Heisenberg Monte Carlo temperature scan with the model's ground state and spin waves (4 spins and 48 couplings per cell, supercells of some thousands of spins): 40 s on 16 vCPUs (AMD EPYC).", "Together these used 60 vCPU-minutes."]}}